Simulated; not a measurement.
{"formula": "Ca2PtTe4O10Cl2", "space_group": "P-1", "property": "Bader charges", "method": {"name": "r²SCAN, with Bader's analysis of the density", "program": "our DFT code", "known_error": "In our tests on over 100 crystals, our DFT code's and VASP's mean charges of an element differed by 0.01 e in the median, and by about 0.3 e at most, in perchlorates, where our DFT code's match a calculation with all the electrons."}, "notes": ["Sites are numbered by element in the order of the structure's list, and are given only where an element's atoms differ by 0.05 e or more.", "A Bader charge is not an oxidation state: in a salt it's usually smaller, and in an alloy it also counts how the atoms share the space.", "Our own script averages the atoms' charges, and gives any maximum of the density on a bond between two like atoms of a non-metal or metalloid to those atoms.", "The values leave out spin–orbit coupling.", "The remaining notes are on the crystal's structure and ground state.", "In our tests on compounds of Rh, Ir, Pd, Pt or Au with oxygen or a halogen, the gap in r²SCAN was typically 30 to 50% narrower than HSE06's, which may itself be too wide.", "With spin–orbit coupling a gap in r²SCAN is usually too narrow, so it needn't be nearer the real one than the gap without."], "values": {"mean_charges_e": {"Ca": 1.67, "Pt": 0.88, "Te": 2.33, "Cl": -0.69, "O": -1.21}, "charges_of_unlike_sites_e": {"O1": -1.15, "O2": -1.27, "O3": -1.24, "O4": -1.14, "O5": -1.27}, "mean_basin_volumes_Å3": {"Ca": 12.2, "Pt": 19.3, "Te": 19.2, "Cl": 30.7, "O": 14.5}}, "structure": {"cell": {"a": 5.403, "b": 7.354, "c": 8.888, "alpha": 74.24, "beta": 77.11, "gamma": 77.78}, "sites": [["Ca", "2i", 0.1742, 0.1048, 0.6004], ["Pt", "1a", 0, 0, 0], ["Te", "2i", 0.3579, 0.5936, 0.642], ["Te", "2i", 0.4115, 0.1688, 0.1249], ["Cl", "2i", 0.104, 0.5418, 0.1867], ["O", "2i", 0.1136, 0.0496, 0.1849], ["O", "2i", 0.1642, 0.8006, 0.5299], ["O", "2i", 0.3327, 0.3977, 0.5297], ["O", "2i", 0.3449, 0.0679, 0.8748], ["O", "2i", 0.4598, 0.1472, 0.3351]], "relaxed_in": "r²SCAN", "starting_structure": "a calculated one from the Open Quantum Materials Database"}, "ground_state": {"method": "r²SCAN", "program": "our DFT code", "energy_above_hull_meV_per_atom": 15, "magnetic_order": "none"}, "run_times": {"this_property": ["Our DFT code, r²SCAN single point with Bader charges (19 atoms, 120 k-points): 23 s on 16 vCPUs (Intel Xeon)."]}}